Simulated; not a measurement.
{"formula": "Ti6InC", "space_group": "R-3", "property": "magnetic moments under pressure", "method": {"name": "r²SCAN, from cells of slightly less and more volume with the shape and atoms relaxed, at 0 K", "program": "dft", "known_error": "In our tests of r²SCAN on three strongly magnetic metals, the net moment's fall with pressure was within 12% of the measured one in two of them, but three times too small in YFe₂, and in 29 crystals whose d ln m/d ln V was 1 or more, another meta-GGA found no magnetic order in half, and typically differed by a factor of two in the rest."}, "caution": "Some of these results are doubtful; see the notes after them.", "values": {"log_moment_slope_with_log_volume": null, "hydrostatic_bulk_modulus_GPa": 125}, "structure": {"cell": {"a": 7.947, "c": 7.174}, "sites": [["Ti", "18f", 0.0725, 0.2454, 0.6609], ["In", "3a", 0, 0, 0], ["C", "3b", 0, 0, 0.5]], "relaxed_in": "r²SCAN", "starting_structure": "a calculated one from the Alexandria database"}, "ground_state": {"method": "r²SCAN", "program": "dft", "energy_above_hull_meV_per_atom": 80, "magnetic_order": "ferromagnetic", "kind_of_order_is_decided_in_this_method": false}, "notes_on_the_results": {"notes": ["With 2% less and more volume (steps of 0.02 in ln V), and the shape and atoms relaxed, in the same magnetic order, the pressure changes by +2.60 and −2.40 GPa, which is a bulk modulus of 125 GPa. Each 1% of volume changes a by 0.35% and c by 0.29%.", "The integral of the spin density's size, which is 0.12 μB per atom, changes by +1.40% when squeezed and by −2.62% when stretched. Those make no single slope, as where the spin state changes. The squeezed side alone gives a d ln m/d ln V of −0.70 and the stretched side −1.31, and neither counts as a result.", "The remaining notes are on the crystal's structure and ground state.", "The magnetic order is undecided, since the lowest states are too close to rank with confidence. DFT often gives a metal weak moments that the real one lacks, so this one's may not be real."]}, "run_times": {"this_property": ["r²SCAN relaxation in a fixed cell, 5 runs (8 atoms, 800 k-points, spin-polarised): from 34 s (1 step) to 71 s (3 steps) on 16 vCPUs (Intel Xeon), summing to 4.4 min."]}}